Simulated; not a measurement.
{"property": "capture of carriers at a defect's level", "host": "anatase TiO₂", "formula": "TiO2", "space_group": "I4_1/amd", "defect": "Cr on a site of Ti", "symbol": "Cr_Ti", "level": "(+1/0)", "series": ["Capture at the levels of Cr_Ti in anatase TiO₂", "Capture at the (+1/0) level of Cr_Ti in anatase TiO₂, alone and with a neighbouring defect", "Capture at the (+1/0) level of defects on a site of Ti in anatase TiO₂", "Capture at the (+1/0) level of Cr on a cation's site, in several hosts"], "method": "Every value is calculated by DFT, and not measured, in our plane-wave PAW DFT code. Each is under its method's name: the screened hybrid HSE06; DD-r²SCAN, which is r²SCAN with a share of 1/ε∞ = 0.166 of unscreened exact exchange; the middle-range hybrid HISS; or plain r²SCAN, whose gap is too narrow. The cell has 162 sites, on r²SCAN's lattice, with one mean-value k-point and smooth cutoffs centred on 510 eV (HSE06 and HISS) and 540 eV (DD-r²SCAN and r²SCAN). Each charge's start came from a search of many sites, shapes and spins in r²SCAN and HSE06. HSE06 relaxed those starts. To find two states that a downhill path joins, one charge's structure is then given the other charge and relaxed. Each method relaxed both states at those spins, and followed each along the line through the minima, with closed shells kept unpolarised. Lower electronic states were searched for at both minima's structures, and not at the other points. The points take a looser SCF tolerance than the default, which moved a test's energy by under 0.2 meV. Where the carrier leaves its orbital on the defect, the difference of the two curves is extended as a straight line. Levels have Kumagai and Oba's correction (Phys. Rev. B 89, 195205), and count from that method's own band edges. The ions beyond the cell are added, as a second vibration that a point charge displaces, to the relaxation energies, Huang–Rhys factors, light, barriers and cross-sections. Cross-sections follow Alkauskas, Yan and Van de Walle (Phys. Rev. B 90, 075202), on each method's anharmonic curves. All take HSE06's electron–phonon coupling with the bands within 26 meV of the edge, uncorrected for the cell's charge, and a point charge's Sommerfeld factor at HSE06's harmonic mean mass. That analysis is by our own code. There is no spin–orbit coupling, dispersion term, vibrational entropy or narrowing of the gap by vibrations.", "lab_check": {"result": "This kind missed most of the marks that were set before it was compared with measurements. Only its levels passed. The figures are HSE06's, mostly for Si, Ge and GaN, and no gate oxide or silicon nitride was checked.", "levels": "Passed in HSE06 and DD-r²SCAN, and missed in the other two. 55 of 57 were found, and missed by 0.13 eV on average (10% of the gap), and by up to 0.67. DD-r²SCAN's missed by 0.13, HISS's by 0.18 and r²SCAN's by 0.28. Differences within a host missed by 0.14 eV, which is 90% of their mean size, though those over 0.2 eV had the right sign in 93% of pairs. The only three in oxides (Ga₂O₃ and ZnO) were all about 0.4 eV too shallow (34 to 71% of their depth). HSE06's gaps of GaN and AlN are 8% too narrow, and the other hybrids' 5 to 16% too wide. Oxides' gaps may be further off.", "relaxation_energies": "Missed. 20 were too large by 0.17 eV on average (53% of the measured mean), as an offset and not a factor, and the other hybrids' were larger still. In GaN about 0.07 eV of that comes from how the measured ones are defined. Changes within a host were good to 28%, and those over 0.1 eV had the right sign in 96% of pairs. Ten phonon energies were 37% too low, largely as they leave out the ions beyond the cell.", "light": "Missed. All 16 energies were too low, by 0.45 eV on average (17%; DD-r²SCAN's missed by 12% and HISS's by 11%) and by up to 1.3 in ZnO, though changes over 0.2 eV within a host all had the right sign. Ten widths in GaN were within 11% on average, but their order was unreliable.", "cross_sections": "Missed badly. 30 of 44 got a value. The 16 that release under three times their relaxation energy were off by a median factor of 10, and by up to 10⁵. The other 14 were off by a median factor of about 6,000, and by up to 10¹⁰ or more, nearly all too low, as were all 7 at attractive centres.", "barriers": "Missed. The cross-sections' own had a value for only 11, which missed by 0.02 eV on average, or as much as their size. Of the 16 classical barriers on the curves, 8 were under 0.1 eV, and the rest were 0.12 to 2.3 eV. So a high barrier or a small cross-section here doesn't show that the real capture is slow."}, "known_error": "A random sample, of 69 levels of 25 defects, was repeated in HSE06 in a cell about twice as large, at one k-point. In gaps over 2 eV the levels moved by 0.3% of the gap on average, the relaxation energies by 1.5% of their mean and the barriers by 5% of theirs. In narrower gaps those were 1.3%, 7% and 27%, the last mostly in a few cases. Cross-sections typically moved under twofold, but at worst by over 10⁵ (in Ge). By the later, fuller set of those repeats, about one in nine distances between the minima, and one in seven Huang–Rhys factors, moved by 10% or more. Searching 26 crossings in all coordinates changed their barriers by about 20% of their mean, and lowered 5 by over 0.1 eV. In a small cell, VASP's HSE06 repeated 172 sums of the two relaxation energies to 0.3% of their mean in the wider gaps, and to 0.5% in the narrower. In one more it ended in another electronic state, and was 55% higher. A barrier that rests on an extended curve is rough. Searching 47 defects again, with three times the random moves, found a state that was over 0.1 eV lower at 5 of their 154 stable charges (3%), all in oxides.", "definitions": "Q is the mass-weighted distance along the straight line from the higher charge's minimum (x = 0) to the lower's (x = 1). A charge's relaxation energy is its energy at the other's structure above its own minimum. Its phonon energy is from the cell's curvature along Q about that minimum, and its Huang–Rhys factor counts the phonons in its relaxation. A barrier on the curves is the least classical energy at which the two states meet, with the carrier at its band's edge. Tunnelling or a crossing off the line can make a real activation energy far lower, and a repulsive centre's field adds to it. Marcus's is (released − λ)²/4λ, for the mean relaxation energy λ, where the two are within twofold. A capture is inverted if it releases more than the final charge's relaxation energy. Light's energies are vertical ones, between the level and that band's edge. They're given where they lie in the gap and both charges keep the carrier on the defect, and don't show that it glows. A width is at half height, for a Gaussian. It takes one vibration along the line for all those in the cell, and so is narrower than they would give wherever soft and stiff ones both take part. A cross-section is for direct capture by many phonons alone, into one final structure, and is the coefficient over √(3kT/m), with the density-of-states mass. It leaves out capture through excited or hydrogen-like states, other vibrations, Auger capture and light, so a real one can be far larger. The carrier is taken to be in its band, though many oxides trap holes by themselves. A host's atom between the sites, with an empty site beside it, has sometimes just swung aside by about 1 Å, with its bonds whole. A small v is a vacancy.", "notes_with_values_in_HSE06_unless_they_name_another_method": ["In this host HSE06 traps a hole with no defect, about 0.51 eV from its band's edge. So a defect binds one only by as much as its level is deeper than that."], "band_gap_eV": {"HSE06": 3.68, "DD-r²SCAN": 3.97, "HISS": 4.47, "r²SCAN": 2.52}, "level_above_valence_band_eV": {"HSE06": 1.23, "DD-r²SCAN": 1.28, "HISS": 1.27, "r²SCAN": 0.97}, "distance_between_the_minima_u½Å": {"HSE06": 2.75, "DD-r²SCAN": 2.57, "HISS": 2.8, "r²SCAN": 2.19}, "longest_move_of_an_atom_Å": {"HSE06": 0.25, "DD-r²SCAN": 0.23, "HISS": 0.28, "r²SCAN": 0.17}, "part_of_each_relaxation_energy_from_ions_beyond_the_cell_eV": 0.24, "states": [{"charge": 1, "net_spin_μB": 1, "structure_in_HSE06": "One Cr lies on a 6-fold site of Ti, with 6 O at 1.62 to 2.07 Å.", "relaxation_energy_eV": {"HSE06": 1.05, "DD-r²SCAN": 1.01, "HISS": 1.17, "r²SCAN": 0.81}, "phonon_energy_meV": {"HSE06": 39, "DD-r²SCAN": 39, "HISS": 41, "r²SCAN": 37}, "Huang_Rhys_factor": {"HSE06": 23.0, "DD-r²SCAN": 22.0, "HISS": 25.0, "r²SCAN": 18.0}}, {"charge": 0, "net_spin_μB": 2, "structure_in_HSE06": "One Cr lies on a 6-fold site of Ti, with 6 O at 1.76 to 2.06 Å.", "relaxation_energy_eV": {"HSE06": 1.31, "DD-r²SCAN": 1.26, "HISS": 1.49, "r²SCAN": 1.0}, "phonon_energy_meV": {"HSE06": 39, "DD-r²SCAN": 40, "HISS": 42, "r²SCAN": 39}, "Huang_Rhys_factor": {"HSE06": 30.0, "DD-r²SCAN": 28.0, "HISS": 32.0, "r²SCAN": 22.0}}], "electron_capture": {"reaction": "Cr_Ti(+1) + e⁻ → Cr_Ti(0)", "centre": "attractive", "energy_released_eV": {"HSE06": 2.45, "DD-r²SCAN": 2.69, "HISS": 3.2, "r²SCAN": 1.55}, "barrier_rests_on_an_extended_curve_in": "r²SCAN", "barrier_on_the_curves_eV": {"r²SCAN": 0.09}, "Marcus's_barrier_eV": {"HSE06": 0.34, "DD-r²SCAN": 0.53, "HISS": 0.65, "r²SCAN": 0.12}, "emitted_light_eV": {"HSE06": 1.13, "DD-r²SCAN": 1.42, "HISS": 1.7, "r²SCAN": 0.55}, "its_width_at_0_K_eV": {"HSE06": 0.57, "DD-r²SCAN": 0.57, "HISS": 0.61}, "absorbed_light_that_frees_the_carrier_eV": {"HSE06": 3.5, "DD-r²SCAN": 3.69, "HISS": 4.37, "r²SCAN": 2.36}, "doubts_on_the_cross_section": "An attractive centre often captures much faster through its hydrogen-like states.", "direct_multiphonon_cross_section_at_300_K_cm²": {"HSE06": 1.8e-18, "DD-r²SCAN": 6.1e-20, "HISS": 4.9e-21, "r²SCAN": 1.3e-16}, "its_range_among_the_hybrids_in_decades": 2.6, "in_HSE06": {"coupling_eV_per_u½Å": 0.0056, "coupling_taken_at": "Cr_Ti(0)", "Sommerfeld_factor_at_300_K": 2.9, "coefficient_at_300_K_cm³_per_s": 2.3e-11, "cross_section_cm²": {"150 K": 1.3e-18, "450 K": 3.6e-18}, "its_activation_energy_near_300_K_eV": 0.03}}, "hole_capture": {"reaction": "Cr_Ti(0) + h⁺ → Cr_Ti(+1)", "centre": "neutral", "energy_released_eV": {"HSE06": 1.23, "DD-r²SCAN": 1.28, "HISS": 1.27, "r²SCAN": 0.97}, "barrier_rests_on_an_extended_curve_in": "r²SCAN", "barrier_on_the_curves_eV": {"HSE06": 0.02, "DD-r²SCAN": 0.04, "HISS": 0.0, "r²SCAN": 0.01}, "Marcus's_barrier_eV": {"HSE06": 0.0, "DD-r²SCAN": 0.0, "HISS": 0.0, "r²SCAN": 0.0}, "emitted_light_eV": {"HSE06": 0.18, "DD-r²SCAN": 0.28, "HISS": 0.09, "r²SCAN": 0.16}, "absorbed_light_that_frees_the_carrier_eV": {"HSE06": 2.54, "DD-r²SCAN": 2.55, "HISS": 2.76, "r²SCAN": 1.97}, "direct_multiphonon_cross_section_at_300_K_cm²": {"HSE06": 3.9e-16, "DD-r²SCAN": 2.2e-16, "HISS": 5.4e-16, "r²SCAN": 2.8e-16}, "its_range_among_the_hybrids_in_decades": 0.4, "in_HSE06": {"coupling_eV_per_u½Å": 0.0047, "coupling_taken_at": "Cr_Ti(+1)", "Sommerfeld_factor_at_300_K": 1.0, "coefficient_at_300_K_cm³_per_s": 3.8e-09, "cross_section_cm²": {"150 K": 5.4e-16, "450 K": 3.3e-16}, "its_activation_energy_near_300_K_eV": -0.01}}, "agreement_between_methods": {"the_level_lies": {"in the gap's lower half": "HSE06, DD-r²SCAN, HISS and r²SCAN"}, "the_lower_barrier_on_the_curves_is": {"the hole's": "HSE06, DD-r²SCAN, HISS and r²SCAN"}, "the_electron's_capture_is": {"inverted": "HSE06, DD-r²SCAN, HISS and r²SCAN"}, "the_hole's_capture_is": {"inverted": "HSE06, DD-r²SCAN, HISS and r²SCAN"}, "range_of_λ_among_the_hybrids_as_percent_of_its_mean": 16}, "atoms_in_HSE06": {"orbital_that_takes_the_carrier": "By Löwdin's projections at x = 0.5 and one k-point, which can make like atoms differ, it has 57% on Cr1 (mostly d) and 21% on O1 (mostly p), and 1% on the half of the atoms that is furthest from the defect.", "bonds_and_near_distances_that_change_most_Å_from_+1_to_0": ["O1–Ti1 2.354 → 1.990", "Ti2–O1 2.251 → 1.958", "O1–Cr1 1.616 → 1.890", "Ti2–O9 1.796 → 1.948", "Ti1–O8 1.846 → 1.985", "O7–Ti3 2.061 → 1.945"], "columns": "atom | place at x = 0, in Å from the defect's middle | move to x = 1, in Å | moments at x = 0 and 1, in μB | Bader charges likewise", "nearest_atoms": ["Cr1 | 0.00 0.00 0.00 | 0.00 -0.11 0.04 | 1.11 1.92 | 2.28 2.17", "O1 | 0.00 1.59 0.31 | 0.00 0.13 0.21 | -0.15 0.01 | -0.89 -1.19", "O2 | 0.00 -0.16 -1.77 | 0.00 0.05 0.05 | -0.02 -0.07 | -1.09 -1.11", "O3 | -1.87 -0.16 -0.28 | -0.06 0.05 0.01 | 0.02 0.03 | -1.17 -1.19", "O4 | 1.87 -0.16 -0.28 | 0.06 0.05 0.01 | 0.02 0.03 | -1.17 -1.19", "O5 | 0.00 -1.92 0.53 | 0.00 -0.02 -0.01 | -0.01 0.01 | -1.18 -1.19", "O6 | 0.00 -0.05 2.07 | 0.00 -0.06 0.03 | 0.02 0.01 | -1.19 -1.20", "Ti1 | 0.01 1.74 2.66 | 0.00 -0.01 -0.15 | 0.00 0.01 | 2.43 2.45", "Ti2 | 0.00 3.83 0.11 | 0.00 -0.19 0.02 | 0.00 0.00 | 2.42 2.45", "O7 | 0.00 3.58 2.00 | 0.00 0.06 0.08 | 0.00 0.00 | -1.24 -1.23", "O8 | 0.00 1.76 4.50 | 0.00 0.01 -0.01 | 0.00 0.00 | -1.20 -1.23", "O9 | 0.01 5.58 0.52 | 0.00 -0.04 0.02 | 0.00 0.00 | -1.20 -1.22", "Ti3 | 0.01 5.57 2.55 | -0.01 -0.03 -0.04 | 0.00 0.00 | 2.45 2.45"]}, "curves_in_HSE06": {"columns": "x | Q in u½Å | the cell's energy in eV above its own minimum, of Cr_Ti(+1) | of Cr_Ti(0). Brackets mark a point that the curve leaves out, as one charge's electrons are changing their state there or before it, and a dash one that wasn't obtained.", "points": ["-1.04 | -2.85 | 2.647 | –", "-0.82 | -2.24 | 1.443 | –", "-0.58 | -1.60 | 0.642 | (3.025)", "-0.36 | -1.00 | 0.219 | 2.115", "0.00 | 0.00 | 0.000 | 1.071", "0.25 | 0.69 | 0.071 | 0.608", "0.50 | 1.37 | 0.250 | 0.284", "0.75 | 2.06 | 0.500 | 0.077", "1.00 | 2.75 | 0.807 | 0.000", "1.35 | 3.69 | 1.351 | 0.192", "1.59 | 4.38 | (1.956) | 0.643", "1.84 | 5.05 | – | 1.445", "2.07 | 5.68 | – | 2.650"]}, "host_crystal": {"primitive_cell_Å": ["-3.7775 0.0000 0.0000", "0.0000 -3.7775 0.0000", "1.8888 1.8888 4.7904"], "supercell_matrix": [[2, -1, 2], [1, -2, -2], [4, 1, 1]], "nearest_image_Å": 12.8, "means_over_directions_in_r²SCAN": {"optical_permittivity": 6.02, "static_permittivity": 47.8, "mean_longitudinal_optical_phonon_meV": 100}, "masses_of_one_band_and_valley_in_HSE06": {"electron": {"density_of_states": 0.86, "harmonic_mean": 0.61}, "hole": {"density_of_states": 1.5, "harmonic_mean": 1.4}}}, "run_times": ["HSE06 relaxation and search for lower electronic states in our DFT code, 3 runs (162 atoms): 29 to 41 s each on one H100.", "HSE06 in our DFT code: both charges' relaxations, the points of both curves, and the searches for lower electronic states (162 atoms): 277 s on one H100.", "HSE06 relaxation of the perfect supercell, and band edges in the primitive cell, in our DFT code (162 atoms): 15 s on one H100.", "HSE06 electron–phonon couplings with the band edges in our DFT code (162 atoms): 242 s on one H100.", "DD-r²SCAN in our DFT code: both charges' relaxations, the points of both curves, and the searches for lower electronic states (162 atoms): 313 s on one H100.", "DD-r²SCAN relaxation of the perfect supercell, and band edges in the primitive cell, in our DFT code (162 atoms): 18 s on one H100.", "HISS in our DFT code: both charges' relaxations, the points of both curves, and the searches for lower electronic states (162 atoms): 340 s on one H100.", "HISS relaxation of the perfect supercell, and band edges in the primitive cell, in our DFT code (162 atoms): 43 s on one H100.", "r²SCAN in our DFT code: both charges' relaxations, the points of both curves, and the searches for lower electronic states (162 atoms): 1,086 s on 32 vCPUs (Intel Xeon 6975P-C).", "r²SCAN relaxation of the perfect supercell, and band edges in the primitive cell, in our DFT code (162 atoms): 27 s on 32 vCPUs (AMD EPYC 9755)."]}